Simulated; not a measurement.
{"formula": "Y4GeN3", "space_group": "P6_3/mmc", "property": "Bader charges", "method": {"name": "r²SCAN, with Bader's analysis of the density", "program": "our DFT code", "known_error": "In our tests on over 100 crystals, our DFT code's and VASP's mean charges of an element differed by 0.01 e in the median, and by about 0.3 e at most, in perchlorates, where our DFT code's match a calculation with all the electrons."}, "notes": ["Sites are numbered by element in the order of the structure's list, and are given only where an element's atoms differ by 0.05 e or more.", "A Bader charge is not an oxidation state: in a salt it's usually smaller, and in an alloy it also counts how the atoms share the space.", "Our own script averages the atoms' charges, and gives any maximum of the density on a bond between two like atoms of a non-metal or metalloid to those atoms.", "Electrons between the atoms, as in an electride, count as an atom's unless the density has a maximum there."], "values": {"mean_charges_e": {"Y": 1.83, "Ge": -1.34, "N": -2.0}, "charges_of_unlike_sites_e": {"Y1": 1.77, "Y2": 1.89}, "mean_basin_volumes_Å3": {"Y": 14.0, "Ge": 30.0, "N": 16.4}}, "structure": {"cell": {"a": 3.49, "c": 25.625}, "sites": [["Y", "4e", 0, 0, 0.1611], ["Y", "4f", "1/3", "2/3", 0.0535], ["Ge", "2c", "1/3", "2/3", 0.25], ["N", "2a", 0, 0, 0], ["N", "4f", "1/3", "2/3", 0.6123]], "relaxed_in": "r²SCAN", "starting_structure": "a calculated one from the Open Quantum Materials Database"}, "ground_state": {"method": "r²SCAN", "program": "our DFT code", "energy_above_hull_meV_per_atom": 75, "magnetic_order": "none"}, "run_times": {"this_property": ["Our DFT code, r²SCAN single point with Bader charges (16 atoms, 392 k-points): 27 s on 4 vCPUs (AMD EPYC)."]}}